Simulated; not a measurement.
{"formula": "RbGdMnTe3", "space_group": "Cmcm", "property": "refractive index and optical absorption", "method": {"name": "r²SCAN+rVV10 by independent particles, moved to HSE06's gap, without excitons, local fields, phonons or spin–orbit coupling", "program": "dft", "known_error": "We have no test on magnets, and in our tests on 54 other crystals with direct gaps over 1.2 eV, it missed the refractive index measured below the gap by 3% on average."}, "notes": ["Spin–orbit coupling, which is left out, narrows the band gap by an estimated 0.19 eV, and may move the onsets by as much.", "The onsets share the error of HSE06's gap. In our tests on 44 magnetic insulators of 3d metals, HSE06 missed the measured gap, mostly an edge of absorption, by 0.7 eV on average, and was usually too wide.", "The remaining notes are on the crystal's structure and ground state.", "Without a U, the gap in r²SCAN+rVV10 of a compound with moments on an open d shell can be several times too narrow.", "With spin–orbit coupling a gap in r²SCAN+rVV10 is usually too narrow, so it needn't be nearer the real one than the gap without.", "r²SCAN+rVV10 can choose the wrong magnetic order, or give one to a crystal that really has none."], "caution": "The crystal's structure or ground state is in some doubt; see the notes after the results.", "values": {"refractive_index_at_long_wavelengths": 2.53, "electronic_permittivity": 6.39, "refractive_index_at_589_nm": 2.88, "refractive_index_at_589_nm_by_polarisation": {"along a": 2.97, "along b": 2.61, "along c": 3.03}, "birefringence_at_long_wavelengths": 0.217, "birefringence_at_589_nm": 0.425, "abbe_number": null, "onset_of_direct_absorption_at_1_per_μm_eV": 2.45, "onset_above_band_gap_eV": 0.25, "onset_of_direct_absorption_at_10_per_μm_eV": 2.6, "direct_absorption_at_589_nm_per_μm": 0, "efficiency_of_an_ideal_solar_cell_0.5_μm_thick_by_direct_absorption_percent": 12.2}, "structure": {"cell": {"a": 4.448, "b": 15.92, "c": 11.76}, "sites": [["Rb", "4c", 0, 0.2538, 0.25], ["Gd", "4a", 0, 0, 0], ["Mn", "4c", 0, 0.5383, 0.25], ["Te", "4c", 0, 0.9356, 0.25], ["Te", "8f", 0, 0.37, 0.5578]], "relaxed_in": "r²SCAN+rVV10", "starting_structure": "a calculated one from the Open Quantum Materials Database"}, "ground_state": {"method": "r²SCAN+rVV10", "program": "dft", "energy_above_hull_meV_per_atom": 0, "magnetic_order": "antiferromagnetic"}, "notes_on_the_results": {"notes": ["Every transition is moved up by 0.55 eV, which makes the least direct gap 2.31 eV, as in HSE06. The band gap in HSE06 is 2.19 eV, and without phonons nothing is absorbed between the two.", "The transition across r²SCAN+rVV10's least direct gap is forbidden or nearly so: its Kane energy 2|p|²/m is under 0.01 eV. The first transition at that point whose mean Kane energy is 1 eV or more lies 0.78 eV higher.", "Some polarisation reaches 1 per μm at 2.44 eV, and at 2.55 eV all of them do, a spread of 0.11 eV. By axis, it is first reached at 2.45 eV along a, 2.55 eV along b and 2.44 eV along c.", "Up to 9 eV, the mean ε₂, smoothed by 0.1 eV, has peaks of 6.3 at 3.2 eV, 5.7 at 4.4 eV and 7.6 at 5.5 eV.", "The mean index rises by 0.6201 from 656 to 486 nm, for an Abbe number of 3.0, which doesn't count, since the crystal absorbs at or near those wavelengths.", "Sunlight (AM1.5G) offers 10.8 mA/cm² above the band gap of 2.19 eV, of which a film 500 nm thick on a mirror, with no reflection at its front, absorbs 7.0 by direct transitions. With only the radiative loss of a perfect absorber with that gap, a film's efficiency would be 12.2%.", "In a magnet one shift for all transitions is crude, and those within an ion's own shell, which colour many such crystals, are missing. Its magnetic order, with its orbitals, has less symmetry than the given structure, and so adds to any difference between polarisations. Domains, or warmth, would average that part out. If p, d or f levels of Te form a band edge, spin–orbit coupling mixes them, which can brighten a weak or forbidden transition, though not one that parity forbids, and can shrink the spread between polarisations. r²SCAN+rVV10 misplaces the f levels of Gd, so the transitions from or to them are unreliable.", "The remaining notes are on the crystal's structure and ground state.", "In its magnetic order, a distortion shifts atoms by up to 0.02 Å, which is averaged out in the structure that is given.", "The ground state's band edges weren't searched for again with spin–orbit coupling, so its gap with that may be too wide."]}, "run_times": {"this_property": ["HSE06 single point with band energies (24 atoms, 8 k-points, bands at 4 k-points, spin-polarised): 1.9 min on 32 vCPUs (Intel Xeon).", "PBEsol+U single point (24 atoms, 4 k-points, spin-polarised): 25 s on 4 vCPUs (Intel Xeon).", "HSE06 single point (24 atoms, 8 k-points, spin-polarised): 71 s on 32 vCPUs (Intel Xeon).", "r²SCAN+rVV10 single point with independent-particle optics (24 atoms, 48 k-points, 24-point k-mesh for the optics, 390 bands, k·p interpolation between the k-points, spin-polarised): 7.7 min on 16 vCPUs (Intel Xeon).", "r²SCAN+rVV10 single point with independent-particle optics (24 atoms, 48 k-points, 1 k-point for the optics, 116 empty bands, spin-polarised): 7.0 min on 16 vCPUs (Intel Xeon).", "Together these used 5.6 vCPU-hours."]}}